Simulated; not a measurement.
{"formula": "Tm2O2S", "space_group": "P-3m1", "property": "vacancy", "of": {"defect": "S vacancy", "charge": 0}, "method": {"name": "r²SCAN supercell, relaxed in a fixed cell", "program": "our DFT code", "known_error": "In 25 pure metals the vacancy's energy was 0.3 eV from the measured one on average and up to 1.1 eV off, and five vacancies other than O's in compounds with a gap were 0.2 to 1.1 eV too low; no alloy or metallic compound was checked, and of magnetic compounds only two oxides, whose O vacancies were 0.3 and 0.9 eV too high."}, "notes": ["It is in a supercell of 90 atoms that repeats every 11.1 Å.", "The 4f electrons of Tm are held in the core, so a vacancy's electrons or holes can't change their number here. If they do in the real crystal, the vacancy takes less energy.", "In the compound the chemical potential of S is at most its element's, and wherever it is lower, the vacancy costs less by as much.", "Only the neutral defect was calculated, though in a crystal with a gap a charged one may cost less.", "The remaining notes are on the crystal's structure and ground state.", "Tm is calculated as trivalent, with its 4f electrons held in the core, so their moment and levels are left out. Its PAW file is pslibrary's, regenerated with an added f projector that was set by agreement with VASP.", "Tm's empty 4f level may really lie below the conduction band, and narrow the gap.", "The gap in r²SCAN is usually too narrow, unless a real 4f level lies inside it."], "caution": "The crystal's structure or ground state is in some doubt; see the notes after the results.", "values": {"formation_energy_with_its_atom_put_in_its_element_eV": 5.15, "the_same_with_no_atom_moved_eV": 5.17, "element_as": "orthorhombic S₈ (space group Fddd)", "change_of_net_moment_without_4f_moments_muB": 0.0}, "structure": {"cell": {"a": 3.714, "c": 6.49}, "sites": [["Tm", "2d", "1/3", "2/3", 0.284], ["O", "2d", "1/3", "2/3", 0.6289], ["S", "1a", 0, 0, 0]], "relaxed_in": "r²SCAN", "starting_structure": "a measured one from the Crystallography Open Database"}, "ground_state": {"method": "r²SCAN", "program": "our DFT code", "energy_above_hull_meV_per_atom": 0, "magnetic_order_without_4f_moments": "none"}, "notes_on_the_results": {"notes": ["Relaxing moves the nearest atoms: 6 Tm by 0.01 Å inwards; 6 O by 0.02 Å inwards.", "The crystal's gap in r²SCAN is 3.48 eV, and the vacancy leaves 2.0 electrons in it, about 2.3 eV above the valence band.", "A learned potential (PET-OMat) gave DFT its first guess, and found no other low minimum by pushing the atoms around this vacancy.", "The remaining notes are on the crystal's structure and ground state.", "Learned potentials relaxed some other structures of this formula and put them higher, and DFT didn't calculate them, so one may still be lower."]}, "run_times": {"this_property": ["The learned potential PET-OMat, relaxations of a supercell with a vacancy (89 atoms, 1 defect position): 28 s on 16 vCPUs (Intel Xeon).", "Our DFT code, r²SCAN relaxation in a fixed cell, 2 runs (9 k-points): 25 s (90 atoms, 4 steps) and 33 s (89 atoms, 5 steps) on 16 vCPUs (Intel Xeon).", "Our DFT code, r²SCAN single point, 4 runs (89 atoms): from 15 s (9 k-points) to 40 s (9 k-points, spin-polarised) on 16 vCPUs, summing to 1.9 min.", "Our DFT code, r²SCAN single point, 2 runs (5 atoms): 10 s (162 k-points) and 16 s (324 k-points) on 4 vCPUs (Intel Xeon).", "Together these used 54 vCPU-minutes.", "Its runs, timed or not, include those on the perfect crystal, but not any shared ones behind its element's energy."]}}